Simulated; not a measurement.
{"formula": "VNiAs", "space_group": "Pnma", "property": "relaxed structure and formation energy", "method": {"name": "r²SCAN", "program": "dft", "known_error": "On magnetic metals in our tests, it missed measured formation enthalpies by 0.08 eV per atom and volumes by 2% on average. Its competing phases and elements may have used one too. Put on one zero, their energies agreed within 0.13 meV per atom in nine of ten, but about one magnetic run in fifty ended in another state."}, "notes": ["A learned potential took the relaxation's first steps, and DFT finished it. No distortion of lower symmetry was looked for, except any that an order of spins or orbitals brings, so the crystal may be unstable against one.", "The hull is built from a list of measured and predicted phases of these elements, in the same method. Most of those were relaxed by a learned potential and then loosely by DFT, which in a few left the potential's cell as it was.", "In our tests the cohesive energies of 22 transition metals missed by 0.4 eV per atom on average, and a compound carries its elements' errors in proportion.", "The states at the Fermi level are averaged over about 0.1 eV.", "The formation energy is relative to bcc V, ferromagnetic fcc Ni and black As (not its usual form).", "r²SCAN can give a metal moments that are too large, or that the real one lacks, and can choose the wrong order.", "r²SCAN's large moments on V made several metals' volumes over 5% too large in our tests."], "caution": "Some of these results are doubtful; see the notes after them.", "structure": {"cell": {"a": 6.081, "b": 3.7, "c": 7.058}, "sites": [["V", "4c", 0.0273, 0.25, 0.1722], ["Ni", "4c", 0.1442, 0.25, 0.5642], ["As", "4c", 0.2638, 0.25, 0.8758]], "relaxed_in": "r²SCAN", "before_relaxation": {"source": "a calculated one from the Materials Project", "space_group": "Pnma", "cell": {"a": 6.025, "b": 3.7, "c": 7.121}, "sites": [["V", "4c", 0.0268, 0.25, 0.17], ["Ni", "4c", 0.1462, 0.25, 0.5635], ["As", "4c", 0.2599, 0.25, 0.8765]]}}, "values": {"formation_energy_eV_per_atom": -0.503, "energy_above_hull_meV_per_atom": 0, "cohesive_energy_eV_per_atom": 4.57, "band_gap_eV": 0.0, "states_at_fermi_level_per_eV_per_atom": 0.41, "unenhanced_sommerfeld_coefficient_mJ_per_K2_per_mol_of_atoms": 0.97, "density_g_per_cm3": 7.72, "volume_Å3_per_atom": 13.23, "magnetic_order": "antiferromagnetic", "kind_of_order_is_decided_in_this_method": true, "net_moment_μB_per_formula_unit": 0.0, "dimensions_of_bonding": 3, "is_polar": false, "nearest_neighbours_Å": {"Ni–As": 2.32, "V–As": 2.54}, "neighbours": {"V": "5 As (1 at 2.54, 2 at 2.58 and 2 at 2.66 Å), 6 Ni at 2.82 to 2.87 Å and 4 V (2 at 3.07 and 2 at 3.23 Å) [1 more As at 3.57 Å]", "Ni": "4 As (1 at 2.32 and 3 at 2.35 Å), 2 Ni at 2.71 Å and 6 V at 2.82 to 2.87 Å [NiAs₄ tetrahedron, angles 98 to 118°]", "As": "4 Ni (1 at 2.32 and 3 at 2.35 Å) and 5 V (1 at 2.54, 2 at 2.58 and 2 at 2.66 Å)"}, "lowest_mixture_of_other_formulas": [{"formula": "V3Ni4As4", "space_group": "Pm", "share_of_atoms": 0.524, "formation_energy_eV_per_atom": -0.477, "structure_is_from": "OQMD"}, {"formula": "VAs", "space_group": "Cmcm", "share_of_atoms": 0.286, "formation_energy_eV_per_atom": -0.658, "structure_is_from": "the Materials Project"}, {"formula": "VNi3", "space_group": "I4/mmm", "share_of_atoms": 0.191, "formation_energy_eV_per_atom": -0.223, "structure_is_from": "the Materials Project"}], "energy_above_that_mixture_meV_per_atom": -22}, "notes_on_the_results": {"notes": ["Learned potentials relaxed some other structures of this formula and put them higher, and DFT didn't calculate them, so one may still be lower. The nearest is in space group P-62m, and is estimated to lie about 25 meV per atom higher.", "The relaxed crystal is itself among the listed phases, one from the Materials Project, and the Materials Project or the COD lists a sample in its space group.", "In its magnetic order, a distortion shifts atoms by up to 0.01 Å, which is averaged out in the structure that is given."]}, "run_times": {"relaxation_and_ground_state": ["r²SCAN single point, 2 runs (12 atoms): 10 s (280 k-points, light settings) and 16 s (60 k-points, spin-polarised) on 4 vCPUs (AMD EPYC).", "r²SCAN single point, 21 runs (spin-polarised): from 9 s (12 atoms, 280 k-points, light settings) to 49 s (24 atoms, 189 k-points, light settings) on 16 vCPUs, summing to 8.0 min.", "r²SCAN relaxation, 4 runs (spin-polarised): from 24 s (12 atoms, 240 k-points, 6 steps) to 48 s (24 atoms, 120 k-points, 7 steps) on 16 vCPUs (AMD EPYC), summing to 2.7 min.", "r²SCAN single point with band energies (24 atoms, 300 k-points, bands at 224 k-points, spin-polarised): 1.9 min on 16 vCPUs (AMD EPYC).", "Together these used 3.4 vCPU-hours."]}}